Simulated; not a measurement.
{"material": "Sn(100) on CaF₂(111) (fluorite structure)", "family": "metal films on oxides and halides", "design": {"metal": "Sn(100)", "substrate": "CaF2(111)"}, "interface": "Sn(100) on CaF₂(111) (fluorite structure)", "metal_structure": "β-tin", "model": "A clean film on a clean face, at 0 K. It is strained to a common cell with at least six of its atoms to a layer, and never to a smaller one or a multiple of that, even where the two lattices match, so it usually meets the face at many different sites. The work of adhesion is the work to part them, or twice the metal's surface energy if that is less. The contact angle follows from it by the Young–Dupré equation.", "method": "r²SCAN+rVV10 with PAW at 450 eV, in the DFT code. The learned potential PET-MAD searched for the face's reconstruction and the film's placing, and DFT relaxed the lowest that it found, with the ceramic's lower half held and the film's outer layers rigid. There is no dipole correction. Each material's crystal and surface energy, and an insulator's band edges, were calculated once beforehand, and aren't among this design's timed runs.", "check_against_measurements": {"summary": "The work of adhesion was compared with published wetting, mostly read at second hand (Harding 1970, Ogino 1973, Li 1992, Gladkikh 2015, and others). Nearly all is of liquid drops, whose works were divided by 0.78, the median ratio of the liquids' measured tensions to the calculated surface energies. On 46 pairs, changes were 0.73 J/m² off, against 0.84 for predicting none, but changes of substrate alone were no better than predicting none, and Fe, Co and Ni on silica came out about 1 J/m² too low. So the least change is supported only for a change of metal. A single contact angle, fitted to all pairs, does better, at 0.60. Pairs that reacted in the laboratory were left out, though some are allowed here, such as Ti on MgO. The angle was not scored, and the height and the barrier are unchecked. Three pairs that were found later, on Y₂O₃ and BaTiO₃, were missed by 0.4 to 0.6 J/m², and leave those figures nearly as they are. Only 16 of the listed crystals were compared, so the rest are unchecked, as are films of Sb, Bi and compounds.", "properties": {"work of adhesion": {"bar": "missed, with an error in a change of 0.73 J/m² where at most 0.45 was allowed, and 73% of signs right where 80% were needed", "least_change_taken_as_resolved": "0.8 J/m²"}}, "failed": {"a work of adhesion's change between two substrates": "an error in a change of 0.68 J/m², against a bar of 0.45 and 0.60 for predicting no change"}}, "warnings": ["To fit the cell, the film is strained by over 7% in one direction, far more than a thick film would hold. The work to part is that strained film's, while the metal's surface energy, which sets the contact angle and caps the work of adhesion, is the unstrained one."], "work_of_adhesion_J_per_m2": 0.28, "work_to_part_J_per_m2": 0.28, "work_to_part_before_sides_relax_J_per_m2": 0.29, "work_to_part_by_PET_MAD_J_per_m2": 0.13, "contact_angle_degrees": 122, "metal_surface_energy_J_per_m2": 0.59, "ceramic_surface_energy_mean_of_both_faces_J_per_m2": 0.6, "first_layer_above_highest_ceramic_atom_angstrom": 2.98, "first_layer_to_nearest_ceramic_atom": {"Sn–F": {"least_angstrom": 2.97, "mean_angstrom": 3.3}, "Sn–Ca": {"least_angstrom": 3.79, "mean_angstrom": 4.11}}, "area_angstrom2": 114.3, "film_principal_strains": [0.0922, -0.0576], "angle_as_laid_between_film_shortest_in_plane_bond_and_face_shortest_repeat_degrees": 0.0, "k_mesh": [3, 2, 1], "electron_barrier_with_HSE06_edges_eV": 3.87, "ceramic_HSE06_gap_on_its_mesh_eV": 9.53, "barrier_range_over_the_middle_atoms_eV": 0.07, "barrier_definition": "The bulk's HSE06 conduction edge, lined up on the electrostatic potential at the slab's middle atoms, less the slab's r²SCAN+rVV10 Fermi level. The range is the span of those atoms' line-ups. That span is between single sites of a thin, relaxed slab, and isn't the mean's error. In 101 test designs the innermost atoms alone moved the mean by at most about 0.25 eV.", "bulk_HSE06_and_r2SCAN_edges_seconds_on_16_CPUs": 4, "structure_relaxed_by_PET_MAD": {"cell_angstrom": [[7.66, 6.633, 0.0], [-5.745, 9.95, 0.0], [0.0, 0.0, 30.733]], "elements": ["F", "F", "F", "F", "F", "F", "F", "F", "F", "Ca", "Ca", "Ca", "Ca", "Ca", "Ca", "Ca", "Ca", "Ca", "F", "F", "F", "F", "F", "F", "F", "F", "F", "F", "F", "F", "F", "F", "F", "F", "F", "F", "Ca", "Ca", "Ca", "Ca", "Ca", "Ca", "Ca", "Ca", "Ca", "F", "F", "F", "F", "F", "F", "F", "F", "F", "F", "F", "F", "F", "F", "F", "F", "F", "F", "Ca", "Ca", "Ca", "Ca", "Ca", "Ca", "Ca", "Ca", "Ca", "F", "F", "F", "F", "F", "F", "F", "F", "F", "Sn", "Sn", "Sn", "Sn", "Sn", "Sn", "Sn", "Sn", "Sn", "Sn", "Sn", "Sn", "Sn", "Sn", "Sn", "Sn", "Sn", "Sn", "Sn", "Sn", "Sn", "Sn", "Sn", "Sn", "Sn", "Sn", "Sn", "Sn", "Sn", "Sn", "Sn", "Sn", "Sn", "Sn", "Sn", "Sn", "Sn", "Sn", "Sn", "Sn", "Sn", "Sn", "Sn", "Sn", "Sn", "Sn", "Sn", "Sn"], "positions_angstrom": [[0.004, 8.845, 5.5], [1.919, 12.162, 5.5], [-3.825, 8.845, 5.5], [1.919, 5.528, 5.5], [3.834, 8.845, 5.5], [-1.91, 5.528, 5.5], [-1.91, 12.162, 5.5], [5.749, 5.528, 5.5], [0.004, 2.212, 5.5], [-1.914, 7.737, 6.313], [0.001, 11.054, 6.313], [1.916, 14.371, 6.313], [0.001, 4.42, 6.313], [1.916, 7.737, 6.313], [3.831, 11.054, 6.313], [-3.828, 11.054, 6.313], [3.831, 4.42, 6.313], [5.746, 7.737, 6.313], [-3.827, 6.633, 7.116], [-1.912, 9.95, 7.116], [0.002, 13.266, 7.116], [-1.912, 3.316, 7.116], [0.002, 6.633, 7.116], [1.917, 9.95, 7.116], [-5.742, 9.95, 7.116], [1.917, 3.316, 7.116], [3.832, 6.633, 7.116], [-1.914, 7.739, 8.659], [0.001, 11.056, 8.659], [1.916, 14.372, 8.659], [0.001, 4.422, 8.659], [1.916, 7.739, 8.659], [3.83, 11.056, 8.659], [-3.829, 11.056, 8.659], [3.83, 4.422, 8.659], [5.745, 7.739, 8.659], [-3.83, 6.633, 9.454], [-1.915, 9.95, 9.454], [0.0, 13.267, 9.454], [-1.915, 3.317, 9.454], [0.0, 6.633, 9.454], [1.915, 9.95, 9.454], [0.0, 0.0, 9.454], [1.915, 3.317, 9.454], [3.83, 6.633, 9.454], [0.0, 8.848, 10.299], [1.922, 12.151, 10.304], [-3.829, 8.846, 10.292], [1.908, 5.529, 10.298], [3.836, 8.85, 10.294], [-1.898, 5.54, 10.305], [-1.917, 12.156, 10.29], [5.729, 5.53, 10.298], [0.001, 2.21, 10.289], [3.848, 13.28, 11.857], [-1.909, 9.938, 11.854], [-0.006, 13.253, 11.845], [5.759, 9.962, 11.844], [0.03, 6.672, 11.891], [1.913, 9.91, 11.873], [1.906, 16.574, 11.839], [1.91, 3.32, 11.842], [3.789, 6.654, 11.866], [-0.014, 8.868, 12.616], [1.919, 12.162, 12.609], [-3.851, 8.851, 12.606], [1.915, 5.503, 12.607], [3.864, 8.862, 12.605], [-1.908, 5.53, 12.613], [-1.926, 12.16, 12.597], [5.732, 5.522, 12.604], [0.002, 2.2, 12.603], [-1.91, 7.759, 13.558], [0.006, 11.048, 13.501], [1.896, 14.36, 13.466], [0.0, 4.439, 13.481], [1.945, 7.753, 13.699], [3.839, 11.06, 13.448], [-3.828, 11.052, 13.444], [3.814, 4.42, 13.469], [5.745, 7.738, 13.45], [0.826, 13.719, 16.404], [3.028, 16.141, 16.445], [-1.276, 19.8, 16.482], [5.379, 18.139, 16.521], [1.774, 21.992, 16.412], [3.998, 24.446, 16.195], [3.666, 12.746, 16.544], [5.978, 14.747, 16.298], [1.595, 18.867, 16.469], [8.223, 17.218, 16.356], [4.651, 21.057, 16.455], [-0.665, 16.451, 16.448], [1.236, 10.717, 19.336], [4.024, 12.952, 19.429], [-0.239, 16.884, 19.376], [6.454, 15.207, 19.336], [2.216, 19.015, 19.367], [4.941, 21.236, 19.387], [0.153, 13.569, 19.347], [2.629, 15.68, 19.366], [-1.656, 19.613, 19.388], [5.069, 17.954, 19.413], [1.124, 21.852, 19.361], [3.595, 23.999, 19.352], [0.624, 13.93, 22.3], [3.177, 16.141, 22.3], [-0.972, 20.011, 22.3], [5.73, 18.352, 22.3], [1.581, 22.222, 22.3], [4.134, 24.433, 22.3], [3.336, 12.548, 22.3], [5.89, 14.759, 22.3], [1.741, 18.629, 22.3], [8.443, 16.97, 22.3], [4.294, 20.84, 22.3], [-0.813, 16.418, 22.3], [1.421, 10.89, 25.233], [3.975, 13.101, 25.233], [-0.174, 16.97, 25.233], [6.528, 15.312, 25.233], [2.379, 19.181, 25.233], [4.932, 21.392, 25.233], [-0.015, 13.377, 25.233], [2.539, 15.588, 25.233], [-1.61, 19.458, 25.233], [5.092, 17.799, 25.233], [0.943, 21.669, 25.233], [3.496, 23.88, 25.233]]}, "structure_relaxed_by_DFT": {"cell_angstrom": [[7.66, 6.633, 0.0], [-5.745, 9.95, 0.0], [0.0, 0.0, 30.733]], "elements": ["F", "F", "F", "F", "F", "F", "F", "F", "F", "Ca", "Ca", "Ca", "Ca", "Ca", "Ca", "Ca", "Ca", "Ca", "F", "F", "F", "F", "F", "F", "F", "F", "F", "F", "F", "F", "F", "F", "F", "F", "F", "F", "Ca", "Ca", "Ca", "Ca", "Ca", "Ca", "Ca", "Ca", "Ca", "F", "F", "F", "F", "F", "F", "F", "F", "F", "F", "F", "F", "F", "F", "F", "F", "F", "F", "Ca", "Ca", "Ca", "Ca", "Ca", "Ca", "Ca", "Ca", "Ca", "F", "F", "F", "F", "F", "F", "F", "F", "F", "Sn", "Sn", "Sn", "Sn", "Sn", "Sn", "Sn", "Sn", "Sn", "Sn", "Sn", "Sn", "Sn", "Sn", "Sn", "Sn", "Sn", "Sn", "Sn", "Sn", "Sn", "Sn", "Sn", "Sn", "Sn", "Sn", "Sn", "Sn", "Sn", "Sn", "Sn", "Sn", "Sn", "Sn", "Sn", "Sn", "Sn", "Sn", "Sn", "Sn", "Sn", "Sn", "Sn", "Sn", "Sn", "Sn", "Sn", "Sn"], "positions_angstrom": [[0.004, 8.845, 5.5], [1.919, 12.162, 5.5], [-3.825, 8.845, 5.5], [1.919, 5.528, 5.5], [3.834, 8.845, 5.5], [-1.91, 5.528, 5.5], [-1.91, 12.162, 5.5], [5.749, 5.528, 5.5], [0.004, 2.212, 5.5], [-1.914, 7.737, 6.313], [0.001, 11.054, 6.313], [1.916, 14.371, 6.313], [0.001, 4.42, 6.313], [1.916, 7.737, 6.313], [3.831, 11.054, 6.313], [-3.828, 11.054, 6.313], [3.831, 4.42, 6.313], [5.746, 7.737, 6.313], [-3.827, 6.633, 7.116], [-1.912, 9.95, 7.116], [0.002, 13.266, 7.116], [-1.912, 3.316, 7.116], [0.002, 6.633, 7.116], [1.917, 9.95, 7.116], [-5.742, 9.95, 7.116], [1.917, 3.316, 7.116], [3.832, 6.633, 7.116], [-1.914, 7.739, 8.659], [0.001, 11.056, 8.659], [1.916, 14.372, 8.659], [0.001, 4.422, 8.659], [1.916, 7.739, 8.659], [3.83, 11.056, 8.659], [-3.829, 11.056, 8.659], [3.83, 4.422, 8.659], [5.745, 7.739, 8.659], [-3.83, 6.633, 9.454], [-1.915, 9.95, 9.454], [0.0, 13.267, 9.454], [-1.915, 3.317, 9.454], [0.0, 6.633, 9.454], [1.915, 9.95, 9.454], [0.0, 0.0, 9.454], [1.915, 3.317, 9.454], [3.83, 6.633, 9.454], [0.001, 8.845, 10.24], [1.918, 12.158, 10.247], [-3.828, 8.846, 10.242], [1.913, 5.529, 10.242], [3.831, 8.846, 10.244], [-1.91, 5.53, 10.246], [-1.915, 12.16, 10.244], [5.741, 5.526, 10.246], [0.001, 2.21, 10.243], [3.84, 13.271, 11.787], [-1.906, 9.945, 11.789], [-0.0, 13.258, 11.789], [5.75, 9.952, 11.788], [0.009, 6.647, 11.795], [1.912, 9.936, 11.793], [1.914, 16.581, 11.786], [1.917, 3.321, 11.786], [3.818, 6.637, 11.79], [0.0, 8.846, 12.573], [1.922, 12.159, 12.577], [-3.832, 8.849, 12.576], [1.919, 5.523, 12.574], [3.841, 8.847, 12.578], [-1.914, 5.527, 12.578], [-1.916, 12.164, 12.58], [5.745, 5.524, 12.58], [0.005, 2.208, 12.583], [-1.911, 7.743, 13.375], [0.004, 11.047, 13.369], [1.918, 14.365, 13.34], [0.004, 4.436, 13.346], [1.925, 7.74, 13.413], [3.83, 11.057, 13.34], [-3.822, 11.058, 13.335], [3.829, 4.422, 13.357], [5.741, 7.735, 13.343], [0.869, 13.611, 16.324], [2.899, 16.119, 16.368], [-1.345, 19.783, 16.467], [5.201, 18.092, 16.457], [1.945, 22.01, 16.37], [3.967, 24.532, 16.369], [3.725, 12.774, 16.473], [6.031, 14.69, 16.384], [1.511, 18.957, 16.347], [8.038, 17.206, 16.351], [4.788, 21.1, 16.442], [-0.557, 16.44, 16.396], [1.011, 10.604, 19.274], [4.168, 12.857, 19.343], [-0.349, 16.89, 19.315], [6.328, 15.242, 19.314], [1.973, 18.923, 19.261], [5.141, 21.162, 19.347], [0.402, 13.661, 19.264], [2.748, 15.674, 19.29], [-1.824, 19.68, 19.337], [4.886, 18.053, 19.349], [1.341, 21.961, 19.279], [3.687, 23.954, 19.323], [0.628, 13.934, 22.248], [3.181, 16.145, 22.248], [-0.968, 20.014, 22.248], [5.734, 18.356, 22.248], [1.585, 22.226, 22.248], [4.138, 24.437, 22.248], [3.34, 12.552, 22.248], [5.894, 14.763, 22.248], [1.745, 18.632, 22.248], [8.447, 16.974, 22.248], [4.298, 20.844, 22.248], [-0.808, 16.421, 22.248], [1.426, 10.894, 25.182], [3.979, 13.105, 25.182], [-0.17, 16.974, 25.182], [6.532, 15.316, 25.182], [2.383, 19.185, 25.182], [4.936, 21.396, 25.182], [-0.01, 13.381, 25.182], [2.543, 15.592, 25.182], [-1.606, 19.462, 25.182], [5.096, 17.803, 25.182], [0.947, 21.673, 25.182], [3.5, 23.884, 25.182]]}, "run_times": ["search of a film's placings with PET-MAD (129 atoms): 80 s on 16 vCPUs (AMD EPYC).", "r²SCAN+rVV10 relaxation of a slab, 5 runs (48 to 129 atoms): 37 to 554 s each on 16 vCPUs (AMD EPYC, Intel Xeon).", "r²SCAN+rVV10 levels of a slab (129 atoms): 70 s on 16 vCPUs (AMD EPYC)."]}